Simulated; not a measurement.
{"formula": "Ba6Sn7S20", "space_group": "C2/c", "property": "spin–orbit splittings at the band edges", "method": {"name": "r²SCAN with spin–orbit coupling", "program": "dft", "known_error": "In our tests on 11 semiconductors with no atom heavier than tellurium, r²SCAN's split-off energies were typically 5% under the measured ones (in Carrier and Wei, arXiv:cond-mat/0403409), while its gaps are usually too narrow, and its spin splittings have had only one test against measurement (Sakano et al., arXiv:1205.3005)."}, "notes": ["The bands, and so the gap, were made self-consistent with spin–orbit coupling, with no atom moved.", "The crystal has an inversion, which with time reversal keeps every level twofold, so no band's spins are split.", "The remaining notes are on the crystal's structure and ground state.", "The gap in r²SCAN+rVV10 is typically 20 to 30% too narrow, by our tests."], "values": {"r²SCAN_gap_without_the_coupling_eV": 1.96, "r²SCAN_gap_with_the_coupling_eV": 1.96, "valence_top_at": "Γ", "conduction_bottom_at": "Γ", "valence_spin_splitting_meV": 0, "valence_spin_splitting_coefficient_α_eV_Å": 0, "conduction_spin_splitting_meV": 0, "conduction_spin_splitting_coefficient_α_eV_Å": 0}, "structure": {"cell": {"a": 24.554, "b": 6.366, "c": 23.123, "beta": 89.57}, "sites": [["Ba", "8f", 0.0366, 0.2407, 0.4241], ["Ba", "8f", 0.1557, 0.1991, 0.2005], ["Ba", "8f", 0.236, 0.1833, 0.3983], ["Sn", "4e", 0, 0.6539, 0.25], ["Sn", "8f", 0.088, 0.3975, 0.5978], ["Sn", "8f", 0.1427, 0.2636, 0.823], ["Sn", "8f", 0.1737, 0.298, 0.9989], ["S", "8f", 0.0081, 0.2567, 0.5573], ["S", "8f", 0.0344, 0.406, 0.1819], ["S", "8f", 0.0623, 0.0779, 0.7866], ["S", "8f", 0.0981, 0.2262, 0.0709], ["S", "8f", 0.1292, 0.1075, 0.9209], ["S", "8f", 0.1341, 0.3714, 0.3302], ["S", "8f", 0.1538, 0.2914, 0.6669], ["S", "8f", 0.1587, 0.3294, 0.506], ["S", "8f", 0.222, 0.1011, 0.7857], ["S", "8f", 0.2395, 0.1723, 0.07]], "relaxed_in": "r²SCAN+rVV10", "starting_structure": "a measured one from the Crystallography Open Database"}, "ground_state": {"method": "r²SCAN+rVV10", "program": "dft", "energy_above_hull_meV_per_atom": 18, "magnetic_order": "none"}, "notes_on_the_results": {"notes": ["Without the coupling, the conduction edge at Γ has three levels within 299 meV. With it, the second pair of levels there lies 125 meV higher than the first, and the third 298 meV higher. The closest fit to one threefold level has a split-off energy of under 1 meV. That doesn't count as a value, since unrelated levels can fit so small an energy by chance.", "Without the coupling, the valence edge isn't a threefold level that lies clear of the other bands, so it gets no split-off energy."]}, "run_times": {"this_property": ["r²SCAN single point, 2 runs (66 atoms): 21 s (12 k-points) and 34 s (24 k-points) on 16 vCPUs (AMD EPYC).", "r²SCAN single point with band energies, 2 runs (66 atoms, 12 k-points): 34 s (bands at 12 k-points) and 66 s (bands at 31 k-points) on 16 vCPUs (AMD EPYC).", "r²SCAN+SOC single point with band energies (66 atoms, 12 k-points, with a search for the band edges over many further k-points): 3.0 min on 16 vCPUs (AMD EPYC).", "Together these used 90 vCPU-minutes."]}}